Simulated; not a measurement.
{"material": "amorphous Sn₅₁Ga₃₀Hf₁₉ oxide", "nominal_atomic_percent": {"Ga": 10.53, "Hf": 6.67, "O": 64.91, "Sn": 17.89}, "how_its_cells_were_made": "The learned potential PET-MAD-S 1.6 cooled 6 melts of about 101 atoms (starting temperature 3300 to 3600 K) at 73 to 80 K/ps, with its pressure corrected to DFT's, to 45% of their starting temperature, and then to 300 K in a few ps. VASP, in r²SCAN+rVV10 without spin, then relaxed each glass's atoms and volume at 0 K. Springs kept the hot anions from pairing. So fast a quench leaves more disorder than a real glass has, and the composition may really crystallise or unmix.", "cells": 6, "density": {"method": "The volume that VASP's r²SCAN+rVV10 gave after the learned potential's quench.", "known_error": "It was 4% from the measured density (root mean square) in 45 oxide glasses and dense films.", "g_per_cm3": 6.8}, "thermal_conductivity": {"method": "Calculated by the harmonic theory of Allen and Feldman, in r²SCAN+rVV10 without spin, by our plane-wave PAW DFT code. That relaxed each cell's atoms again at its volume, to 0.003 eV/Å, and found its force constants by perturbation theory, at 500 eV and Γ. They were interpolated to 4×4×4 wavevectors, with the long-ranged forces of the Born charges. A mode's diffusivity sums its couplings to the others by the heat flux, and we gave that sum's delta function a Gaussian's standard deviation of 1.1 meV, which is four spacings of the lower half of the modes. The modes have Bose–Einstein statistics, and the structure is frozen at every temperature. Anharmonicity, the long free paths of sound waves, any electrons' heat and a film's interfaces are left out.", "known_error": "It usually reads low, and it failed its check on films. For about 55 bulk oxide glasses at room temperature, it gave a median 0.8 of the measured value, and 0.65 to 1.1 for eight in ten. About a quarter of those were measured as diffusivities, which we multiplied by our own heat capacities. For 19 oxide and nitride films the median was 0.8 too, but that range was 0.5 to 1.6, and it predicted the changes between one laboratory's films no better than assuming none. In–Zn and In–Ga–Zn oxides read 0.45 to 0.75, and no oxide of Hf or Zr could be checked. Other temperatures are nearly unchecked, and the cold values can be much lower still, as Si₃N₄'s was at 100 K.", "numerical_tests": "In tests on three to fourteen oxide cells each, other k-points, a higher cutoff or HSE06 moved the value at 300 K by under 2%. Twice the atoms moved Al₂O₃'s by 2%, and SiO₂'s by −1 ± 8%. VASP's force constants, with our own sum, agreed within 3% in two cells.", "at_300_k_w_per_m_k": 0.816, "its_standard_error_over_the_cells": 0.01, "by_cell_at_300_k_w_per_m_k": {"1": 0.826, "2": 0.793, "3": 0.797, "4": 0.83, "5": 0.787, "6": 0.866}, "thermal_diffusivity_at_300_k_mm2_per_s": 0.327, "by_temperature_w_per_m_k": {"100 K": 0.421, "150 K": 0.573, "200 K": 0.682, "250 K": 0.76, "300 K": 0.816, "400 K": 0.886, "500 K": 0.925, "600 K": 0.948}}, "minimum_thermal_conductivity": {"method": "Cahill and Pohl's formula, for comparison, with the speeds of sound from Voigt's averages of VASP's r²SCAN+rVV10 elastic constants. For those a learned potential proposed how the ions follow a strain.", "known_error": "For about 75 oxides and nitrides, the value at 300 K was a median 1.0 times the measured one, and 0.7 to 1.6 for eight in ten. Such cells' Young's moduli average about a fifth under the measured ones, so the speeds are probably a tenth low.", "longitudinal_and_transverse_speeds_km_per_s": [5.22, 2.74], "at_300_k_w_per_m_k": 0.98, "at_high_temperature_w_per_m_k": 1.1}, "thermodynamics": {"method": "Our harmonic sums over the same r²SCAN+rVV10 modes of our DFT code, at constant volume.", "known_error": "They weren't checked against measurements. They leave out anharmonicity, expansion, the glass transition and the configurational entropy.", "heat_capacity_j_per_g_k": {"100 K": 0.151, "150 K": 0.227, "200 K": 0.288, "250 K": 0.334, "300 K": 0.368, "400 K": 0.411, "500 K": 0.436, "600 K": 0.451}, "vibrational_entropy_at_300_k_j_per_k_and_mole_of_atoms": 19.4, "zero_point_energy_mev_per_atom": 69.4}, "vibrations": {"method": "Our sums over the same harmonic r²SCAN+rVV10 modes and Allen–Feldman diffusivities of our DFT code, with the cells pooled. A participation ratio is 1 where all atoms share a mode's energy equally.", "known_error": "They weren't checked against measurements. In four cells of various glasses, VASP's wavenumbers agreed within about 5 cm⁻¹ (root mean square). So small a cell describes the lowest band poorly, and overstates a localised mode's participation ratio.", "columns": ["per cent of the modes", "their mean diffusivity in mm²/s", "per cent of the conductivity at 300 K", "their mean participation ratio at Γ", "per cent of the infrared intensity at Γ, by the Born charges of every cell"], "by_wavenumber_per_cm": {"0 to 50": [1.2, 1.038, 5.2, 0.17, 0.1], "50 to 100": [6.9, 0.519, 14.4, 0.26, 0.8], "100 to 150": [9.8, 0.423, 16.4, 0.3, 1.3], "150 to 200": [9.3, 0.377, 13.5, 0.37, 3.1], "200 to 250": [9.1, 0.317, 10.7, 0.4, 6.1], "250 to 300": [8.5, 0.272, 8.2, 0.39, 9.3], "300 to 350": [7.1, 0.241, 5.7, 0.37, 9.7], "350 to 400": [5.7, 0.225, 4.0, 0.31, 8.9], "400 to 450": [5.7, 0.225, 3.8, 0.27, 10.6], "450 to 500": [6.1, 0.267, 4.4, 0.28, 12.2], "500 to 550": [6.1, 0.256, 3.9, 0.27, 11.5], "550 to 600": [5.6, 0.26, 3.3, 0.26, 8.7], "600 to 650": [5.1, 0.254, 2.6, 0.24, 6.9], "650 to 700": [4.5, 0.236, 2.0, 0.21, 3.8], "700 to 750": [4.1, 0.196, 1.3, 0.17, 3.3], "750 to 800": [3.3, 0.11, 0.5, 0.09, 2.0], "800 to 850": [1.4, 0.04, 0.1, 0.05, 0.9], "850 to 900": [0.4, 0.031, 0.0, 0.03, 0.7]}}, "dielectric_response": {"method": "Perturbation theory in r²SCAN+rVV10 by our DFT code, on a shifted 2×2×2 mesh, with the ions' part from the harmonic modes at Γ. One soft mode can dominate that part in a cell, so these are medians over every cell.", "known_error": "These weren't themselves checked against measurements. In 356 oxide cells both constants were a median 2% above those of a method in VASP, whose static constant erred by about 25% against measured oxides. That one was 1.6 to 1.8 times too high for five of nine films with much La or Zr, and only 0.4 to 0.6 of the four highest measured constants, those of Nb₂O₅, SrTa₂O₆, LaLuO₃ and a bismuth borate.", "electronic_dielectric_constant": 4.1, "static_dielectric_constant": 14.4, "mean_born_charges_e": {"Ga": 3.11, "Hf": 4.86, "O": -2.14, "Sn": 4.11}}, "run_times": ["r²SCAN+rVV10 relaxation, perturbation theory with a field and Allen–Feldman sums in our DFT code, 6 runs (100 to 102 atoms): 547 to 826 s each on 16 vCPUs (AMD EPYC)."]}